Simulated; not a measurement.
{"formula": "Lu2Sn2O7", "space_group": "Fd-3m", "property": "surface energy and band edges", "of": {"face": "(3 3 1)", "terminations": ["O, with O at 0.08 Å and Lu3SnO4 at 0.38 Å beneath it as cut", "2 O, with O at 0.33 Å beneath it as cut"]}, "method": {"name": "r²SCAN on a slab, with HSE06 for the band edges that are marked so", "program": "dft", "known_error": "We haven't tested such a face's values against measurement."}, "notes": ["The surface stress is rough: in our test on one face of a metal, it went from 0.8 to 1.9 N/m with the mesh and the thickness.", "The cut breaks 10.4 Lu–O (2.23 to 2.45 Å) and 7.8 Sn–O (2.04 Å) bonds per nm², for the two new faces together.", "The slab's two sides differ, so its energy and stress are their means, and any pair of numbers is in the order of the terminations.", "The slab is bare and stoichiometric. A learned potential (PET-OMat) chose its cut and starting positions, from which r²SCAN relaxed it, with its middle held. A reconstruction may have been missed.", "The values leave out spin–orbit coupling.", "The remaining notes are on the crystal's structure and ground state.", "The gap in r²SCAN is typically 20 to 30% too narrow, by our tests."], "caution": "Some of these results are doubtful; see the notes after them.", "values": {"mean_surface_energy_J_per_m2": 1.56, "ionisation_energy_eV": null, "electron_affinity_eV": null, "mean_tensile_surface_stress_averaged_over_directions_N_per_m": 2.4, "outer_atoms_move_out_from_slab_middle_A": [{"O": 0.02}, {"O": -0.12}]}, "structure": {"origin_choice": 2, "cell": {"a": 10.3}, "sites": [["Lu", "16c", 0, 0, 0], ["Sn", "16d", 0.5, 0.5, 0.5], ["O", "8a", 0.125, 0.125, 0.125], ["O", "48f", 0.4098, 0.125, 0.125]], "relaxed_in": "r²SCAN", "starting_structure": "a calculated one from the Materials Project", "slab": {"atoms": 176, "thickness_A": 18.9, "surface_cell": {"a": 7.28, "b": 16.29, "gamma": 77.1}}}, "ground_state": {"method": "r²SCAN", "program": "dft", "energy_above_hull_meV_per_atom": 0, "magnetic_order": "none"}, "notes_on_the_results": {"notes": ["Once relaxed, the slab seems to have an electric field inside, which tilts its levels from one face to the other. So its levels are unreliable, and aren't given as values.", "Relaxing moves O atoms by up to 1.2 Å, so the values are of a face that has rearranged, and may no longer end as it was cut.", "The slab has no gap, because its faces have states of their own or charge passes between them. Moments or a larger reconstruction could open a gap and lower the energy.", "Another cut of this face, which the learned potential puts about as low or lower, wasn't calculated to the end or failed a check."]}, "run_times": {"this_property": ["The learned potential PET-OMat, first guess at the structure, which DFT may not use (22 atoms): 11 s on 4 vCPUs (AMD EPYC).", "The learned potential PET-OMat, screening and relaxations of candidate slabs, 5 runs: from 82 s (at most 128 atoms, 1 face) to 6.9 min (at most 128 atoms, 7 faces) on 16 vCPUs, summing to 16 min.", "r²SCAN single point, 25 runs: from 20 s (66 atoms, 6 k-points, cell with vacuum) to 19 min (176 atoms, 32 k-points, cell with vacuum) on 16 vCPUs, summing to 1.9 h.", "r²SCAN single point, 4 runs: from 12 s (22 atoms, 45 k-points) to 29 s (44 atoms, 30 k-points) on 4 vCPUs (AMD EPYC), summing to 80 s.", "r²SCAN single point (132 atoms, 40 k-points, cell with vacuum): 8.0 min on 32 vCPUs (AMD EPYC).", "r²SCAN relaxation in a fixed cell, 6 runs (cell with vacuum): from 42 s (66 atoms, 6 k-points, 6 steps) to 24 min (176 atoms, 15 k-points, 8 steps) on 16 vCPUs (AMD EPYC), summing to 36 min.", "HSE06 single point (22 atoms, 3×3×3 k-mesh): 18 s on 16 vCPUs (Intel Xeon).", "r²SCAN single point with band energies (22 atoms, 3×3×3 k-mesh, bands at 1 k-point): 6 s on 4 vCPUs (AMD EPYC).", "HSE06 single point (110 atoms, 6 k-points, cell with vacuum): 2.9 h on 32 vCPUs (Intel Xeon).", "HSE06 single point (66 atoms, 6 k-points, cell with vacuum): 88 min on 16 vCPUs (AMD EPYC).", "Together these used 163 vCPU-hours.", "These runs were for 7 cuts of its faces together."]}}